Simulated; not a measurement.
{"formula": "Cu4TiSe4", "space_group": "I-42m", "property": "Seebeck coefficient against doping and temperature", "of": {"carriers": "holes"}, "method": {"name": "Boltzmann equation at a constant relaxation time, on HSE06's bands with spin–orbit coupling, as our own script fitted them to its levels and r²SCAN's", "program": "The DFT code and BoltzTraP2 26.3.1", "known_error": "In our only tests with gaps over 1 eV in r²SCAN, on three oxides and TiCoSb, whose gaps reach 2.2 eV, it fell short of all 14 measured coefficients, typically by a third."}, "notes": ["BoltzTraP2 interpolated the bands from 158 k-points that symmetry leaves distinct, and misses further points near the edges by about 3 meV.", "Each mass is that of one parabolic band with as many holes and the same conductivity or Seebeck coefficient.", "The values without an axis are for grains of all orientations side by side.", "While one sign of carrier conducts, the coefficient depends on how the relaxation time changes with energy, and not on its length. The second set of values has scattering in proportion to the density of states, which in doped crystals missed measurements by more, nearly always falling short, and sometimes had the wrong sign.", "Doping only moves the Fermi level in the static crystal's bands, which is crude at 10²¹ per cm³. Phonon drag and polarons are left out, and whether the crystal can be so doped or so heated isn't calculated.", "The remaining notes are on the crystal's structure and ground state.", "r²SCAN puts Cu's and Ag's filled d levels too high, so such a compound's gap is typically 0.6 to 1.1 eV too narrow, and can close."], "values": {"net_doping_per_cm3": [1e+18, 1e+19, 1e+20, 1e+21], "seebeck_coefficient_microvolt_per_K": {"300 K": [565, 370, 200, 99], "600 K": [720, 522, 331, 169], "900 K": [792, 594, 397, 213]}, "seebeck_coefficient_with_scattering_by_density_of_states_microvolt_per_K": {"300 K": [466, 271, 94, 25], "600 K": [595, 398, 208, 67], "900 K": [681, 483, 288, 123]}, "seebeck_coefficient_by_axis_microvolt_per_K": {"a": {"300 K": [568, 372, 201, 91], "600 K": [713, 515, 323, 158], "900 K": [782, 584, 388, 204]}, "c": {"300 K": [553, 358, 191, 136], "600 K": [750, 552, 363, 208], "900 K": [824, 625, 429, 241]}}, "conductivity_over_relaxation_time_1e18_per_ohm_m_s": {"300 K": [0.026, 0.26, 2.3, 17], "600 K": [0.018, 0.18, 1.7, 14], "900 K": [0.014, 0.14, 1.4, 12]}, "conductivity_over_relaxation_time_by_axis_1e18_per_ohm_m_s": {"a": {"300 K": [0.032, 0.31, 2.8, 20], "600 K": [0.021, 0.21, 2.1, 17], "900 K": [0.016, 0.16, 1.6, 14]}, "c": {"300 K": [0.014, 0.14, 1.2, 8.9], "600 K": [0.01, 0.1, 1.0, 9.6], "900 K": [0.0095, 0.095, 0.94, 9.2]}}, "fermi_level_below_the_valence_band_top_eV": {"300 K": [-0.1, -0.04, 0.03, 0.14], "600 K": [-0.29, -0.17, -0.04, 0.1], "900 K": [-0.5, -0.33, -0.14, 0.05]}, "conductivity_mass_in_electron_masses": {"300 K": [1.1, 1.1, 1.2, 1.7], "600 K": [1.6, 1.6, 1.7, 1.9], "900 K": [2.1, 2.1, 2.1, 2.3]}, "seebeck_mass_in_electron_masses": {"300 K": [1.7, 1.8, 2.1, 3.6], "600 K": [2.9, 2.9, 3.0, 3.7], "900 K": [3.4, 3.4, 3.4, 3.6]}, "highest_power_factor_over_relaxation_time_1e10_W_per_m_K2_s": {"300 K": 16, "600 K": 41, "900 K": 56}, "doping_at_that_power_factor_per_cm3": {"300 K": 1e+21, "600 K": 1e+21, "900 K": 1e+21}, "seebeck_coefficient_at_that_power_factor_microvolt_per_K": {"300 K": 99, "600 K": 169, "900 K": 213}, "with_a_coefficient_of_at_least_100_microvolt_per_K": {"highest_power_factor_over_relaxation_time_1e10_W_per_m_K2_s": {"300 K": 16}, "doping_at_that_power_factor_per_cm3": {"300 K": 1e+21}, "seebeck_coefficient_at_that_power_factor_microvolt_per_K": {"300 K": 100}}, "gap_of_these_bands_eV": 2.05}, "structure": {"cell": {"a": 5.627, "c": 11.209}, "sites": [["Cu", "4c", 0, 0.5, 0], ["Cu", "4e", 0, 0, 0.2472], ["Ti", "2a", 0, 0, 0], ["Se", "8i", 0.2506, 0.2506, 0.375]], "relaxed_in": "r²SCAN", "starting_structure": "a calculated one, made by putting other elements into a structure from the Materials Project or the Crystallography Open Database and relaxing it with the learned potential PET-OMat"}, "ground_state": {"method": "r²SCAN", "program": "dft", "energy_above_hull_meV_per_atom": 0, "magnetic_order": "none"}, "notes_on_the_results": {"notes": ["The bands are r²SCAN's, corrected by a fit to HSE06's own levels at 36 k-points. Near the edges the fit misses a point that is left out of it by about 7 meV, on average.", "The bands have a gap of 2.05 eV, against a gap of 1.40 eV in r²SCAN with spin–orbit coupling.", "Within 0.3 eV of their top, the valence bands have maxima at a point near k = (0.43, 0.43, 0) (4 valleys, in one spin–orbit branch), at the zone-boundary point k = (0.5, 0.5, 0) (2 valleys, 0.13 eV lower), at Γ (one valley, 0.16 eV lower) and at Γ (one valley, 0.19 eV lower). Here k is in the reciprocal axes of the conventional cell. Valleys with a barrier of under 15 meV between them count as one. Where the coupling parts the spins, a valley that is named for a point may lie beside it.", "The highest power factor is sought among the dopings of 10¹⁷ to 10²¹ per cm³ that give the coefficient the carriers' own sign, and leave the Fermi level within 0.5 eV of the gap. At 300, 600 and 900 K it is still rising at one of those limits. At 300 K its coefficient is under 100 μV/K in size, so the carriers' own conduction of heat would leave a poor thermoelectric."]}, "run_times": {"this_property": ["r²SCAN+SOC single point with band energies, 6 runs (9 atoms, 75 k-points): from 11 s (bands at 12 k-points) to 33 s (bands at 80 k-points) on 16 vCPUs (AMD EPYC), summing to 2.0 min.", "r²SCAN+SOC single point with band energies (9 atoms, 75 k-points, bands at 6 k-points): 30 s on 4 vCPUs (AMD EPYC).", "Gaussian-process model of a hybrid's correction to the bands, 3 runs: 2 s each on 4 vCPUs (AMD EPYC), summing to 6 s.", "HSE06+SOC single point with band energies, 3 runs (9 atoms, 3×3×3 k-mesh, light settings): from 1.9 min (bands at 9 k-points) to 2.9 min (bands at 12 k-points) on 16 vCPUs (AMD EPYC), summing to 7.1 min.", "BoltzTraP2, band interpolation and Boltzmann transport (9 atoms, 20 bands, 158 irreducible k-points): 8 s on 4 vCPUs (AMD EPYC).", "BoltzTraP2, band interpolation and search for valleys (9 atoms, 20 bands, 158 irreducible k-points): 3 s on 4 vCPUs (AMD EPYC).", "Together these used 2.5 vCPU-hours."]}}